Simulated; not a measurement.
{"formula": "Mg3Ag5In", "space_group": "P6_3/mcm", "property": "plasma frequency and Fermi velocity", "method": {"name": "r²SCAN", "program": "The DFT code and BoltzTraP2 26.3.1", "known_error": "In our tests on 28 metals, its plasma frequencies missed the measured ones by 13% in the median and were mostly too high, most of all in the magnets Fe and FeSn, at 1.7 and 2.6 times the measured."}, "notes": ["BoltzTraP2 interpolated the bands from 6600 irreducible k-points. The sums over the Fermi surface are at 300 K, without spin–orbit coupling. The plasma frequency is Drude's, unscreened. All electrons are taken to have one mean free path λ, which isn't calculated. Correlations that make electrons heavier are left out."], "structure": {"cell": {"a": 8.142, "c": 5.756}, "sites": [["Mg", "6g", 0.357, 0, 0.25], ["Ag", "4d", "1/3", "2/3", 0], ["Ag", "6g", 0.682, 0, 0.25], ["In", "2b", 0, 0, 0]], "relaxed_in": "r²SCAN", "starting_structure": "a calculated one from the Alexandria database"}, "values": {"plasma_frequency_eV": 5.72, "rms_fermi_velocity_1e5_m_per_s": 9.97, "resistivity_times_mean_free_path_1e-16_ohm_m2": 16.2, "lowest_plasma_frequency_eV": 5.57, "highest_plasma_frequency_eV": 6.01, "resistivity_times_mean_free_path_along_best_axis_1e-16_ohm_m2": 14.5, "resistivity_times_mean_free_path_along_worst_axis_1e-16_ohm_m2": 17.2}, "ground_state": {"method": "r²SCAN", "program": "dft", "energy_above_hull_meV_per_atom": 48, "magnetic_order": "none"}, "notes_on_the_results": {"notes": ["The plasma frequency is 5.57 eV in the ab plane and 6.01 along c, with a root mean square of 5.72. On their own k-mesh, these sums have 0.23 states per eV and atom at the Fermi level.", "The resistivity times λ is 17.2 × 10⁻¹⁶ Ω m² in the ab plane and 14.5 along c, with a harmonic mean of 16.2."]}, "run_times": {"this_property": ["r²SCAN single point with band energies, 26 runs (18 atoms, 175 k-points): from 11 s (bands at 70 k-points) to 1.9 min (bands at 612 k-points) on 16 vCPUs, summing to 23 min.", "BoltzTraP2, band interpolation and Boltzmann transport, 6 runs (18 atoms, 6 bands): from 6 s (35 irreducible k-points) to 64 s (2,448 irreducible k-points) on 4 vCPUs (AMD EPYC), summing to 2.0 min.", "BoltzTraP2, band interpolation and Boltzmann transport (18 atoms, 6 bands, 6,600 irreducible k-points): 4.1 min on 32 vCPUs (AMD EPYC).", "Together these used 8.6 vCPU-hours."]}}